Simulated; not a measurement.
{"material": "amorphous Ga₂O₃", "defect": "Cu in place of Ga", "method": "These results are calculated by density functional theory, in the hybrid HSE06 unless a key names another functional. The film is modelled by 6 periodic cells, with no surface, which were chosen from 8 for a low energy and a wide gap. First the learned potential PET-MAD-S 1.6 quenched them from the melt at about 50 K/ps, with springs to keep hot anions from pairing. r²SCAN then aged each by keeping whichever of over 100 local disturbances lowered it, and r²SCAN+rVV10 relaxed it to zero stress. Plain r²SCAN then relaxed its atoms once more. Each site is a random Ga atom of a cell. The film only relaxes about the defect, and isn't melted or annealed with it, so an impurity that was there during growth may be bonded otherwise. Our plane-wave PAW DFT code relaxed each charge at fixed volume and spin, first in r²SCAN (500 eV) from distorted starts and from the neighbouring charges' structures, and then in HSE06 (450 eV) from the best of those, and at some sites also from the bond that two holes make in the cell with nothing added, at the k-point (¼, ¼, ¼), with Γ too for the band edges. Spin–orbit coupling and zero-point motion are left out. Charged cells have Kumagai and Oba's correction, and vertical levels that of Gake et al., both in our own code, with the film's dielectric constants from perturbation theory in r²SCAN, at Γ in one to three of its cells. A carrier that is trapped away from the defect gets a point charge of its own, even in a neutral cell. Where such a neutral has one pair and no spin, the defect's point charge is shifted by the dipole of the ions' moves. With a distant carrier the correction is rough, and can be off by more than the error stated below.", "known_error": "In our tests, mostly on vacancies, H and main-group guests in oxides and nitrides, a site's thermodynamic level in HSE06 moved by 0.05 eV in VASP at the same structures (root mean square), by 0.2 in a cell four times as large, and by 0.2 with 60% more starts, which moved a mean of six sites by 0.1. Most hardly moved, and a few by 1 eV or more. Those starts moved HSE06's vertical levels by 0.4 eV, and formation energies in both HSE06 and r²SCAN by 0.2, apart from two sites in Si₃N₄. Where we compared them, HSE06's gaps of such cells lay from about 1.5 eV under measured ones (SiO₂ and AlN) to about 1 over (Nb₂O₅), so whether a level near an edge is in a real film's gap isn't settled.", "check_against_measurements": "In HSE06, eleven vertical levels in amorphous oxides were 0.9 eV from measured absorption, photoemission and detrapping energies (root mean square), which misses our bar of 0.6, though an absorption also has the attraction that these leave out. The error in a change was 1.2 eV, against 2.1 for predicting none. HSE06's thermodynamic levels in two silicate glasses failed against redox potentials in melts: under 80% of pairs were in order, and changes were worse than predicting none. A melt compensates each charge and these cells don't, and the errors follow the defect's charge, by about 1 eV for each unit.", "definitions": "A level is the Fermi level at which two relaxed charges are equal in energy, whatever barrier lies between them. A vertical level keeps the atoms of its first charge, and has no attraction between electron and hole. Each method's edges are its own highest filled and lowest empty levels of the same cell with nothing added. They can be tail states, and they and the film's own traps can lie on the miscoordinated atoms that a fast quench leaves. U is the level at which a charge gains an electron less that at which it loses one. It is given only at sites where every carrier is on or beside the defect, and the spin on the Cu changes in both steps with no bond between anions made or broken, so its mean needn't be the difference of the mean levels. A carrier counts as spread if under about half of it lies in a sphere of 15 atoms' volume. So small a cell can't hold a shallow, hydrogen-like state. A state with no unpaired electron is spin-restricted. Some vertical levels' final states were also tried with two unpaired electrons, of parallel or opposed spins, and the lowest that is on or beside the defect counts. Each method has its own state of each charge, which is the lowest that it found before any correction, except that one with a spread carrier has to be 0.7 eV lower to count, and one with a carrier trapped elsewhere 0.5 eV. Charges that weren't tried can be lower, as the film itself can trap further carriers. A bond is any contact within 0.45 Å of the covalent radii's sum that no third atom bridges at over 80°. But two cations, or two anions, that have two N or O neighbours in common count as bonded only if they share a filled orbital near the gap. Formation energies have the Fermi level at the method's own valence edge, and exchange atoms with fcc Cu and α-Ga. They leave out what the glass itself gained, where undoing the defect shows a gain. If the Cu held all the change, its formal valence would be the charge plus 3. An atom's spin or share is that in its Voronoi cell. Where a state lists contacts between the film's cations, two that have an N or O neighbour in common appear only if they share a filled orbital near the gap. A real bond can be missing from that list.", "charges_tried": ["+1", "0", "−1", "−2"], "site": "4 of 6", "place_angstrom": [7.28, 0.48, 4.23], "bonds_of_the_Ga_that_was_there_in_r2scan": "O at 1.84, O at 1.85, O at 1.91, O at 1.93, O at 2.10 Å", "the_host_cells_atoms_by_number_of_bonds_in_r2scan": {"Ga": {"4": 15, "5": 23, "6": 4}, "O": {"3": 53, "4": 10}}, "structure_before_relaxing_made_from_the_r2scan_host": {"lattice_angstrom": [[10.569, -0.073, -0.268], [-0.071, 10.594, 0.08], [-0.266, 0.076, 10.57]], "positions_angstrom": {"Ga1": [5.75, 8.42, 4.75], "Ga2": [0.6, 3.63, 4.98], "Ga3": [1.84, 9.27, 3.07], "Ga4": [3.6, 7.51, 6.93], "Ga5": [6.19, 9.57, 7.2], "Ga6": [1.08, 9.78, 0.24], "Ga7": [9.38, 9.26, 2.07], "Ga8": [5.06, 2.81, 3.34], "Ga9": [3.12, 1.49, 0.92], "Ga10": [7.86, 6.61, 6.37], "Ga11": [5.91, 2.19, 6.37], "Ga12": [10.01, 6.97, 4.43], "Ga13": [1.47, 3.83, 9.96], "Ga14": [7.93, 7.07, 0.19], "Ga15": [7.8, 3.69, 4.24], "Ga16": [5.35, 0.47, 9.79], "Ga17": [3.54, 5.74, 9.87], "Ga18": [9.54, 4.31, 1.7], "Ga19": [6.12, 4.52, 1.06], "Ga20": [9.98, 2.07, 9.99], "Ga21": [9.15, 9.82, 6.56], "Ga22": [0.94, 1.61, 7.55], "Ga23": [0.95, 8.21, 8.66], "Ga24": [3.84, 2.69, 8.31], "Ga25": [8.58, 10.05, 9.67], "Ga26": [7.16, 2.46, 9.34], "Ga27": [0.76, 6.53, 0.89], "Ga28": [4.34, 7.13, 2.34], "Ga29": [9.33, 5.62, 9.03], "Ga30": [4.71, 10.16, 2.38], "Ga31": [2.49, 4.43, 2.23], "Ga32": [7.83, 1.65, 1.48], "Ga33": [2.11, 6.01, 4.49], "Ga34": [7.45, 6.41, 3.06], "Ga35": [10.12, 1.03, 3.78], "Ga36": [4.97, 4.96, 5.73], "Ga37": [6.31, 5.44, 8.51], "Ga38": [8.95, 3.47, 7.28], "Ga39": [2.84, 1.27, 5.24], "Ga40": [1.12, 9.18, 5.79], "Ga41": [4.0, 8.6, 9.93], "O42": [0.43, -0.04, 6.88], "O43": [8.92, 7.64, 2.99], "O44": [-0.41, 0.32, 0.46], "O45": [7.54, 6.81, 8.97], "O46": [5.89, 4.25, 4.35], "O47": [6.12, 6.02, 6.78], "O48": [4.56, 4.07, 2.01], "O49": [2.29, 5.37, 0.38], "O50": [9.59, 3.0, 3.75], "O51": [5.73, 6.98, 3.63], "O52": [3.86, 1.63, 9.93], "O53": [7.19, 0.71, 10.33], "O54": [4.38, 1.34, 2.3], "O55": [2.17, 10.56, 1.52], "O56": [2.04, 2.95, 1.13], "O57": [0.43, 5.53, 5.16], "O58": [4.7, 8.76, 6.19], "O59": [2.31, 4.08, 4.12], "O60": [7.86, 4.58, 2.51], "O61": [4.3, 7.1, 0.54], "O62": [6.68, 6.37, 1.3], "O63": [6.91, 2.1, 3.29], "O64": [10.26, 9.3, 9.02], "O65": [3.53, 6.12, 5.72], "O66": [3.68, 8.76, 2.95], "O67": [2.22, 9.07, 9.74], "O68": [0.75, 8.31, 1.51], "O69": [6.37, 0.44, 5.93], "O70": [5.17, 9.58, 8.74], "O71": [8.52, 0.3, 2.54], "O72": [7.92, 9.82, 7.95], "O73": [8.43, 8.77, 0.51], "O74": [5.74, 1.76, 8.3], "O75": [0.14, 10.06, 3.44], "O76": [9.33, 5.82, 0.39], "O77": [2.75, 1.69, 7.1], "O78": [1.07, 1.89, 9.39], "O79": [8.8, 1.91, 8.52], "O80": [5.22, 4.94, 9.88], "O81": [4.89, 3.67, 7.04], "O82": [0.3, 6.75, 9.53], "O83": [6.77, 2.88, 0.52], "O84": [4.49, 2.01, 4.93], "O85": [3.97, 7.07, 8.64], "O86": [7.25, 8.35, 5.93], "O87": [0.05, 3.09, 6.8], "O88": [1.87, 8.08, 7.09], "O89": [2.86, 4.19, 8.85], "O90": [5.04, 9.78, 0.63], "O91": [2.44, 10.11, 4.85], "O92": [8.91, 0.4, 5.08], "O93": [0.57, 5.19, 2.26], "O94": [6.11, 9.78, 3.55], "O95": [9.38, 2.64, 0.97], "O96": [9.92, 8.24, 5.85], "O97": [7.6, 4.12, 8.68], "O98": [9.11, 5.48, 7.18], "O99": [8.26, 5.86, 4.7], "O100": [1.15, 1.82, 4.69], "O101": [10.25, 3.99, 9.39], "O102": [7.62, 3.04, 6.01], "O103": [1.25, 7.81, 4.33], "O104": [2.91, 6.18, 2.83], "Cu105": [7.28, 0.48, 4.23]}}, "gap_in_hse06_ev": 3.67, "gap_in_r2scan_ev": 2.52, "levels": [{"charges": "+1/0", "above_valence_edge_in_hse06_ev": 1.63, "below_conduction_edge_in_hse06_ev": 2.04, "above_valence_edge_in_r2scan_ev": 0.08, "notes_on_hse06": ["Here a carrier lies mainly on the film's atoms beyond the defect's first neighbours at charge +1, in a trap that the film has anyway or that the defect made."]}, {"charges": "0/−1", "above_valence_edge_in_hse06_ev": 1.36, "below_conduction_edge_in_hse06_ev": 2.32, "above_valence_edge_in_r2scan_ev": 1.1}, {"charges": "−1/−2", "above_valence_edge_in_hse06_ev": 4.39, "below_conduction_edge_in_hse06_ev": -0.72, "above_valence_edge_in_r2scan_ev": 3.51, "notes_on_hse06": ["Here it lies above the conduction edge, so charge −2 is at best metastable."]}, {"charges": "+1/−1", "above_valence_edge_in_hse06_ev": 1.5, "below_conduction_edge_in_hse06_ev": 2.18, "above_valence_edge_in_r2scan_ev": 0.59, "notes_on_hse06": ["Here a carrier lies mainly on the film's atoms beyond the defect's first neighbours at charge +1, in a trap that the film has anyway or that the defect made."]}], "vertical_levels": [{"from_charge": "0", "to_charge": "−1", "above_valence_edge_in_hse06_ev": 2.53, "below_conduction_edge_in_hse06_ev": 1.15}, {"from_charge": "−1", "to_charge": "0", "above_valence_edge_in_hse06_ev": 0.28, "below_conduction_edge_in_hse06_ev": 3.4}, {"from_charge": "−2", "to_charge": "−1", "above_valence_edge_in_hse06_ev": 2.75, "below_conduction_edge_in_hse06_ev": 0.92}], "u_by_charge_in_hse06_ev": {"−1": 3.04}, "states_in_hse06": [{"charge": "+1", "unpaired_electrons": 1, "carriers": "some trapped elsewhere in the film", "lowest_of_the_charges_tried_at_fermi_levels": "below 1.50 eV", "formation_energy_in_r2scan_ev": 3.89, "correction_included_in_hse06_ev": 0.3, "bonds_of_the_added_Cu": "O at 1.89, O at 1.89, O at 1.95, O at 2.10, O at 2.22 Å", "new_bonds_between_anions": ["O64–O82 at 1.45 Å"], "atoms_with_most_spin": [{"atom": "Cu105", "spin": 0.75}], "trapped_pairs": [{"what": "two holes, in a new bond", "mainly_on": [{"atom": "O64", "from_the_added_atom_angstrom": 6.1, "bonds": "O at 1.45, Ga at 1.88, Ga at 2.29 Å"}, {"atom": "O82", "from_the_added_atom_angstrom": 7.2, "bonds": "O at 1.45, Ga at 2.00, Ga at 2.06 Å"}]}], "other_minima": [{"uncorrected_energy_over_this_in_hse06_ev": 0.95, "unpaired_electrons": 1}, {"uncorrected_energy_over_this_in_hse06_ev": 1.43, "unpaired_electrons": 3}, {"uncorrected_energy_over_this_in_hse06_ev": 1.84, "unpaired_electrons": 3, "carriers": "on or beside the defect"}, {"uncorrected_energy_over_this_in_hse06_ev": 1.79, "unpaired_electrons": 1, "carriers": "on or beside the defect"}], "unpaired_electrons_tried_in_either_method": [1, 3], "starts": {"HSE06": 7, "r²SCAN": 20}, "largest_force_ev_per_angstrom": 0.007, "relaxed_positions_of_atoms_that_moved_over_0.15_angstrom": {"Ga7": [9.24, 9.21, 2.27], "Ga14": [7.95, 7.01, 0.34], "Ga17": [3.44, 5.83, 9.8], "Ga18": [9.64, 4.13, 1.84], "Ga19": [5.98, 4.5, 0.98], "Ga23": [1.17, 9.02, 8.28], "Ga25": [8.29, 10.06, 9.8], "Ga40": [1.13, 9.03, 5.51], "O42": [0.4, -0.15, 7.32], "O44": [-0.32, 0.14, -0.05], "O49": [2.17, 5.46, 0.25], "O60": [8.02, 4.57, 2.6], "O64": [10.33, 8.34, 9.08], "O67": [2.25, 9.4, 9.68], "O69": [6.49, 0.41, 6.03], "O72": [8.0, 9.7, 8.05], "O82": [0.16, 7.04, 9.57], "O88": [1.97, 8.18, 6.93], "O92": [9.07, 0.5, 5.22], "O96": [10.0, 8.32, 5.72], "O100": [1.16, 1.74, 4.85], "O103": [1.26, 7.69, 4.19], "Cu105": [7.42, 0.35, 4.32]}}, {"charge": "0", "unpaired_electrons": 0, "carriers": "on or beside the defect", "formation_energy_in_r2scan_ev": 3.98, "bonds_of_the_added_Cu": "O at 1.78, O at 1.80, O at 1.85, O at 1.89, O at 2.34 Å", "other_minima": [{"uncorrected_energy_over_this_in_hse06_ev": 0.46, "unpaired_electrons": 2}, {"uncorrected_energy_over_this_in_hse06_ev": 1.82, "unpaired_electrons": 0, "carriers": "some trapped elsewhere in the film"}, {"uncorrected_energy_over_this_in_hse06_ev": 2.41, "unpaired_electrons": 2, "carriers": "some away from the defect"}], "unpaired_electrons_tried_in_either_method": [0, 2], "starts": {"HSE06": 4, "r²SCAN": 14}, "largest_force_ev_per_angstrom": 0.028, "relaxed_positions_of_atoms_that_moved_over_0.15_angstrom": {"Ga15": [7.81, 3.55, 4.17], "O60": [8.0, 4.61, 2.61], "O63": [6.9, 2.18, 3.15], "O69": [6.51, 0.35, 5.87], "O71": [8.39, 0.2, 2.65], "Cu105": [7.42, 0.19, 4.26]}}, {"charge": "−1", "unpaired_electrons": 1, "carriers": "on or beside the defect", "lowest_of_the_charges_tried_at_fermi_levels": "above 1.50 eV", "formation_energy_in_r2scan_ev": 5.08, "correction_included_in_hse06_ev": 0.15, "bonds_of_the_added_Cu": "O at 1.87, O at 1.88, O at 1.96, O at 2.06, O at 2.27 Å", "atoms_with_most_spin": [{"atom": "Cu105", "spin": 0.74}], "unpaired_electrons_tried_in_either_method": [1], "starts": {"HSE06": 2, "r²SCAN": 10}, "largest_force_ev_per_angstrom": 0.042, "relaxed_positions_of_atoms_that_moved_over_0.15_angstrom": {"O63": [6.89, 2.19, 3.15], "O92": [8.99, 0.53, 5.19], "Cu105": [7.37, 0.29, 4.29]}}, {"charge": "−2", "unpaired_electrons": 0, "carriers": "on or beside the defect", "formation_energy_in_r2scan_ev": 8.59, "correction_included_in_hse06_ev": 0.58, "bonds_of_the_added_Cu": "O at 2.00, O at 2.02, O at 2.04, O at 2.08 Å", "other_minima": [{"uncorrected_energy_over_this_in_hse06_ev": 0.39, "unpaired_electrons": 2, "carriers": "some away from the defect"}], "unpaired_electrons_tried_in_either_method": [0, 2], "starts": {"HSE06": 3, "r²SCAN": 11}, "largest_force_ev_per_angstrom": 0.037, "relaxed_positions_of_atoms_that_moved_over_0.15_angstrom": {"Ga1": [5.9, 8.51, 4.73], "Ga7": [9.23, 9.27, 2.21], "Ga18": [9.69, 4.05, 2.04], "Ga29": [9.71, 5.67, 8.95], "O42": [0.46, -0.14, 7.05], "O44": [-0.36, 0.33, 0.31], "O45": [7.22, 7.06, 8.93], "O58": [4.79, 8.62, 6.19], "O60": [8.02, 4.63, 2.59], "O63": [6.91, 2.23, 3.08], "O64": [10.18, 8.99, 9.18], "O68": [0.92, 8.22, 1.51], "O69": [6.12, 0.36, 6.14], "O71": [8.74, 0.42, 2.46], "O75": [0.13, 9.91, 3.53], "O76": [9.5, 6.08, 0.12], "O82": [0.74, 6.65, 9.4], "O92": [8.96, 0.49, 5.2], "O94": [6.24, 9.71, 3.43], "Cu105": [7.11, 0.71, 4.43]}}]}